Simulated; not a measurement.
{"formula": "Ga2Te5", "space_group": "Cmc2_1", "property": "self-trapping of a carrier as a small polaron", "of": {"carrier": "electron"}, "method": {"name": "r²SCAN+rVV10 supercell at one k-point, searched from several distortions in PBEsol, with the carrier's self-interaction avoided by taking its energy from an orbital of the distorted, neutral cell and its forces from a run with a twentieth of it", "program": "VASP 6.6.1, with our DFT code for the permittivities", "known_error": "In 34 cases in oxides and halides, of which only three were free holes, it agreed with measurement on whether a carrier traps itself."}, "notes": ["A starting distortion around a single atom was calculated for Ga, and for no other element.", "Only a few of the crystal's bonds and sites were distorted, so a trap elsewhere isn't ruled out.", "The values leave out spin–orbit coupling.", "The remaining notes are on the crystal's structure and ground state.", "Without spin–orbit coupling, a narrow gap in r²SCAN+rVV10 of a compound of Sb, Te, Hg or Tl can be too wide as well as too narrow."], "caution": "The crystal's structure or ground state is in some doubt; see the notes after the results.", "structure": {"cell": {"a": 4.163, "b": 16.073, "c": 13.551}, "sites": [["Ga", "4a", 0, 0.0042, 0], ["Ga", "4a", 0, 0.3868, 0.343], ["Te", "4a", 0, 0.014, 0.802], ["Te", "4a", 0, 0.1442, 0.5707], ["Te", "4a", 0, 0.239, 0.2692], ["Te", "4a", 0, 0.3083, 0.9193], ["Te", "4a", 0, 0.3969, 0.5416]], "relaxed_in": "r²SCAN+rVV10", "starting_structure": "a guess, made by putting other elements into another crystal's structure, and relaxing or resizing it with learned potentials"}, "values": {"trapping_energy_eV": 0.0}, "ground_state": {"method": "r²SCAN+rVV10", "program": "our DFT code", "energy_above_hull_meV_per_atom": 8, "magnetic_order": "none"}, "notes_on_the_results": {"notes": ["The supercell has 56 atoms, and its images lie 10.2 Å apart. In that cell, at one mean-value k-point, away from Γ, VASP relaxed four starting distortions with PBEsol, in which none bound the electron, and then the likeliest of them with r²SCAN+rVV10. In r²SCAN+rVV10, at that k-point, the undistorted cell's lowest empty orbital is 67% on Te and 33% on Ga, counting only what lies within spheres about the atoms, which would miss much of it if it is s-like.", "No self-trapped electron was found. From the likeliest starting structure it spread too far to count as localised in both functionals, even when the forces that it exerts on the atoms were artificially increased. So the trapping energy is given as 0. A large polaron, wider than the cell, isn't ruled out.", "The remaining notes are on the crystal's structure and ground state.", "The crystal lies 8 meV per atom above another structure of this formula, one from the Materials Project in space group I4/m."]}, "run_times": {"this_property": ["Our DFT code, r²SCAN single point, 2 runs (14 atoms): 18 s (24 k-points) and 36 s (96 k-points) on 4 vCPUs (AMD EPYC).", "Our DFT code, r²SCAN single point with band energies, 2 runs (14 atoms, 24 k-points): 16 s (bands at 34 k-points) and 19 s (bands at 52 k-points) on 16 vCPUs (AMD EPYC).", "Our DFT code, r²SCAN DFPT Γ-point phonons, permittivity and Born charges with their ground state (14 atoms, 81 k-points, 144-point k-mesh for the density and further k-points of its own for the field's response): 4.2 min on 16 vCPUs (AMD EPYC).", "pydefect, finite-size charge corrections: 3 s on 4 vCPUs (Intel Xeon)."]}}